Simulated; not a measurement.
{"formula": "SrSe", "space_group": "Fm-3m", "property": "the elastic constants, and the bulk, shear and Young's moduli", "method": {"name": "small strains, starting from the crystal as relaxed in r²SCAN", "program": "our DFT code", "run_in": "r²SCAN", "as_run": ["Our DFT code strained the relaxed crystal, in r²SCAN."], "in_general": "The cell is strained slightly along each independent direction, its atoms are relaxed, and the elastic constants are read from the stresses, in the ground state's own method and magnetic order. The moduli are Hill's means for a dense polycrystal at 0 K. They say how a perfect crystal gives at first, and nothing of when it yields or breaks. Our DFT code, VASP or ABINIT gives the forces and stresses, and our own scripts fit the constants to them. Outside our DFT code they also relax the atoms, and they correct VASP's stress for its cutoff."}, "notes": ["Our DFT code strained the relaxed crystal, in r²SCAN."], "structure": {"cell": {"a": 6.276}, "sites": [["Sr", "4a", 0, 0, 0], ["Se", "4b", 0.5, 0.5, 0.5]], "relaxed_in": "r²SCAN", "starting_structure": "a measured one from the Crystallography Open Database"}, "values": {"bulk_modulus_in_GPa": 45, "shear_modulus_in_GPa": 30, "Young's_modulus_in_GPa": 73}, "notes_on_the_results": {"notes": ["Elastic constants in GPa (atoms relaxed under strains of about 1%): C₁₁ = 103, C₁₂ = 15.4, C₄₄ = 23.0.", "A polycrystal, by Hill's mean: bulk modulus 44.7 GPa, shear modulus 29.9 GPa, Young's modulus 73.4 GPa, Poisson's ratio 0.23."]}, "run_times": {"this_calculation": ["Our DFT code, r²SCAN relaxation in a fixed cell for the elastic constants, 2 runs (2 atoms, 7×7×7 k-mesh, 1 step): 4 s each on 4 vCPUs (Intel Xeon)."]}}